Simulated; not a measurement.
{"material": "TaB on InP(110)", "family": "metallic compounds on III–V and II–VI semiconductors", "design": {"semiconductor": "InP", "face": "(110)", "contact": "TaB"}, "name": "TaB on InP(110)", "semiconductor": "InP", "semiconductor_face": "(110)", "contact": "TaB", "contact_structure": "relaxed from COD 2310099", "contact_space_group": "Cmcm", "spin": "none, so any magnetic order is left out", "terminating_element": null, "segregated_element": null, "method": "Periodic cells of alternating semiconductor and contact, each with two interfaces and its own orientation of the contact, which takes the strain. The learned potential PET-MAD chose each cell's endings and arrangement. Our DFT code then relaxed all but the semiconductor's middle in r²SCAN (PAW, 480 eV). A barrier joins r²SCAN's Fermi level to the bulk's HSE06 band edges through the electrostatic potential in that middle, with spin–orbit coupling in the valence edge. It and the interface energy are means of the cell's two interfaces. The interface energy is against the bulk semiconductor and the strained contact, whose strain energy is the learned potential's, at the chemical potentials given, which are in the middle of any range that is left free, and against the pure element for any added atoms. That with no reservoir has each cell at the potentials that favour it least, of those that the two crystals allow. A relaxation has settled once its forces are under 0.12 eV/Å and the next step promises under 0.03 eV, or once they are under 0.35 eV/Å and two steps have gained under 0.03 eV.", "check_against_measurements": {"summary": "This method failed its comparison with measurements on such contacts. Against 47 published barriers of cleanly laid contacts on III–V crystals, nearly all pure metals and two on an antimony-covered face, it was 0.30 eV off (root mean square), and 0.19 eV too low on average. The difference between two contacts on one crystal was 0.22 eV off, which is worse than the 0.17 eV of predicting none, though the difference between two semiconductors under one metal did beat that. These compounds, the ordered alloys and interface energies are unchecked. So these values are this method's, and aren't known to be a real contact's.", "properties": {}}, "notes": ["every interface is clean and at 0 K; the search lets the outer 3 to 4 Å of each crystal mix, which for a reactive metal can take up most or all of the contact, as that may be only 11 Å thick", "the search is short and can miss the lowest arrangement, and the barriers have no image lowering or band bending", "the k-mesh is shifted to leave out the zone's centre, so states at a band's very edge aren't sampled; a negative barrier means that the Fermi level lies in the band, and its size is rough", "VASP supplied the band edges' small steps from the k-mesh to the true extrema, and the spin–orbit shift"], "caution": "Some of these results are doubtful; see the notes after them.", "electron_barrier_eV": 0.35, "hole_barrier_eV": 0.99, "hse06_band_gap_eV": 1.34, "interface_energy_J_per_m2": 1.89, "interface_energy_with_no_reservoir_J_per_m2": 2.34, "values_are": "means over the cells", "cells_without_a_result": 0, "barrier_standard_error_eV": 0.19, "barrier_standard_error_is": "from these cells' scatter", "chemical_potentials_against_the_elements_eV": {"In": -0.38, "P": -0.38, "Ta": -0.88, "B": -0.88}, "cells": [{"contact_face": "(010)", "contact_strains_percent": [4.0, 1.9], "area_angstrom2": 98.6, "formula": "B54In49P49Ta63", "electron_barrier_eV": 0.53, "hole_barrier_eV": 0.8, "interface_energy_J_per_m2": 1.76, "k_mesh": [4, 4, 1], "largest_force_eV_per_angstrom": 0.06, "relaxation_settled": true, "thickest_mixed_layer_angstrom": 0.0, "contact_atoms": 117, "contact_atoms_over_3.6_angstrom_from_the_semiconductors": 76, "structure_from_the_learned_potential": {"lattice_angstrom": [[8.349, 5.904, 0.0], [-8.349, 5.904, 0.0], [-5.425, 1.692, 39.375]], "species": ["Ta", "Ta", "Ta", "Ta", "Ta", "Ta", "Ta", "Ta", "Ta", "B", "B", "B", "B", "B", "B", "B", "B", "B", "B", "B", "B", "B", "B", "B", "B", "B", "B", "Ta", "Ta", "Ta", "Ta", "Ta", "Ta", "Ta", "Ta", "Ta", "P", "P", "P", "P", "In", "In", "In", "In", "In", "In", "In", "P", "P", "P", "In", "In", "In", "P", "P", "In", "In", "P", "P", "In", "In", "P", "In", "In", "In", "In", "P", "P", "P", "P", "In", "In", "In", "In", "P", "P", "P", "P", "In", "In", "In", "In", "P", "P", "P", "P", "In", "In", "In", "In", "P", "P", "P", "P", "In", "In", "In", "In", "P", "P", "P", "P", "In", "In", "In", "In", "P", "P", "P", "P", "P", "In", "P", "P", "In", "In", "In", "P", "In", "P", "In", "P", "P", "In", "In", "In", "In", "In", "P", "P", "P", "P", "P", "P", "Ta", "Ta", "Ta", "Ta", "Ta", "Ta", "Ta", "Ta", "Ta", "Ta", "Ta", "Ta", "Ta", "Ta", "Ta", "Ta", "Ta", "Ta", "B", "B", "B", "B", "B", "B", "B", "B", "B", "B", "B", "B", "B", "B", "B", "B", "B", "B", "Ta", "Ta", "Ta", "Ta", "Ta", "Ta", "Ta", "Ta", "Ta", "Ta", "Ta", "Ta", "Ta", "Ta", "Ta", "Ta", "Ta", "Ta", "B", "B", "B", "B", "B", "B", "B", "B", "B", "B", "B", "B", "B", "B", "B", "B", "B", "B", "Ta", "Ta", "Ta", "Ta", "Ta", "Ta", "Ta", "Ta", "Ta"], "cartesian_positions_angstrom": [[-1.25, 9.59, -16.403], [2.464, 4.345, -16.395], [-0.326, 2.375, -16.386], [3.378, 8.933, -16.383], [-2.181, 5.006, -16.386], [0.61, 6.974, -16.378], [-6.809, 5.66, -16.379], [5.242, 6.311, -16.379], [-4.039, 7.619, -16.38], [0.134, 4.677, -15.694], [-2.632, 2.703, -15.678], [4.775, 4.022, -15.688], [-1.718, 7.292, -15.681], [7.56, 5.996, -15.674], [1.074, 9.254, -15.671], [2.915, 6.636, -15.658], [2.001, 2.038, -15.672], [-4.501, 5.342, -15.656], [0.14, 10.571, -14.763], [1.07, 3.354, -14.757], [-3.567, 4.011, -14.754], [-2.639, 8.616, -14.76], [-0.785, 5.979, -14.673], [3.844, 5.311, -14.679], [-1.707, 1.408, -14.651], [1.999, 7.959, -14.638], [-5.424, 6.644, -14.621], [4.315, 7.618, -13.949], [1.516, 5.628, -13.935], [-1.238, 3.723, -13.927], [3.409, 3.047, -13.93], [6.184, 4.985, -13.928], [-0.343, 8.264, -13.922], [-5.892, 4.344, -13.904], [0.588, 1.065, -13.891], [-3.075, 6.309, -13.853], [0.137, 10.511, -12.761], [-3.56, 3.934, -12.755], [1.092, 3.384, -12.748], [-2.667, 8.636, -12.707], [1.935, 7.751, -11.902], [3.913, 5.471, -11.857], [-1.828, 1.375, -11.834], [-0.808, 6.143, -11.58], [-4.327, 6.167, -11.166], [-7.363, 6.473, -10.853], [-2.004, 8.681, -9.721], [-0.016, 4.545, -9.505], [4.186, 4.339, -9.534], [0.022, 10.416, -9.394], [-2.019, 2.937, -9.405], [2.036, 2.937, -9.394], [2.082, 8.883, -9.343], [-4.128, 4.404, -9.276], [-2.069, 7.459, -7.373], [4.18, 5.854, -7.382], [-0.032, 5.906, -7.324], [6.253, 7.371, -7.309], [2.093, 7.343, -7.304], [-0.018, 11.808, -7.27], [-4.129, 5.953, -7.258], [-6.264, 7.382, -7.274], [-2.087, 8.855, -5.218], [2.087, 2.952, -5.218], [2.087, 8.855, -5.218], [-2.087, 2.952, -5.218], [-4.174, 4.428, -5.218], [0.0, 10.331, -5.218], [0.0, 4.428, -5.218], [4.174, 4.428, -5.218], [0.0, 0.0, -3.131], [4.174, 5.904, -3.131], [-4.174, 5.904, -3.131], [0.0, 5.904, -3.131], [-2.087, 7.38, -3.131], [-6.262, 7.38, -3.131], [2.087, 7.38, -3.131], [6.262, 7.38, -3.131], [2.087, 2.952, -1.044], [-2.087, 2.952, -1.044], [-2.087, 8.855, -1.044], [2.087, 8.855, -1.044], [0.0, 10.331, -1.044], [4.174, 4.428, -1.044], [-4.174, 4.428, -1.044], [0.0, 4.428, -1.044], [4.174, 5.904, 1.044], [0.0, 5.904, 1.044], [-8.349, 5.904, 1.044], [-4.174, 5.904, 1.044], [-6.262, 7.38, 1.044], [6.262, 7.38, 1.044], [-2.087, 7.38, 1.044], [2.087, 7.38, 1.044], [-2.087, 2.952, 3.131], [2.087, 8.855, 3.131], [2.087, 2.952, 3.131], [-2.087, 8.855, 3.131], [4.174, 4.428, 3.131], [0.0, 4.428, 3.131], [0.0, 10.331, 3.131], [-4.174, 4.428, 3.131], [0.0, 5.904, 5.218], [-4.174, 5.904, 5.218], [4.174, 5.904, 5.218], [0.0, 0.0, 5.218], [6.262, 7.38, 5.218], [2.087, 7.38, 5.218], [-6.262, 7.38, 5.218], [-2.087, 7.38, 5.218], [-0.019, 4.319, 7.171], [-2.091, 8.938, 7.229], [0.055, 10.306, 7.269], [4.162, 4.467, 7.304], [2.139, 2.91, 7.334], [-2.108, 2.871, 7.347], [2.1, 8.779, 7.376], [-4.179, 4.413, 7.413], [-0.254, 5.729, 9.223], [-2.167, 7.564, 9.363], [-4.39, 6.057, 9.412], [6.398, 7.199, 9.436], [1.923, 7.245, 9.469], [4.129, 5.673, 9.588], [0.01, 11.39, 9.611], [1.657, 1.917, 9.943], [-0.093, 8.474, 10.62], [-0.991, 3.352, 10.815], [3.548, 2.771, 11.768], [-5.747, 4.112, 11.789], [6.325, 4.717, 11.833], [-2.947, 5.946, 11.835], [1.635, 5.345, 11.863], [4.462, 7.394, 11.894], [2.123, 7.689, 12.546], [-2.491, 8.281, 12.571], [3.995, 5.068, 12.564], [-5.269, 6.384, 12.601], [-1.573, 1.12, 12.615], [0.298, 10.374, 12.622], [-0.653, 5.678, 12.645], [1.251, 3.058, 12.666], [-3.463, 3.726, 12.706], [0.738, 0.8, 14.388], [-0.186, 8.0, 14.391], [-1.099, 3.403, 14.401], [3.541, 2.752, 14.438], [-5.76, 4.079, 14.442], [6.317, 4.716, 14.442], [-2.962, 6.024, 14.457], [1.677, 5.393, 14.467], [4.44, 7.34, 14.479], [2.124, 7.684, 15.112], [-2.492, 8.329, 15.112], [3.994, 5.047, 15.125], [-1.577, 1.115, 15.127], [-5.289, 6.365, 15.128], [0.278, 10.3, 15.121], [-0.644, 5.707, 15.126], [-3.431, 3.734, 15.143], [1.212, 3.085, 15.139], [-4.364, 5.052, 16.201], [1.198, 8.982, 16.179], [-1.564, 7.026, 16.183], [2.137, 1.768, 16.189], [7.705, 5.712, 16.184], [4.921, 3.739, 16.19], [0.276, 4.392, 16.193], [-2.497, 2.428, 16.198], [3.061, 6.364, 16.208], [-6.685, 5.384, 16.895], [-1.107, 9.314, 16.89], [-3.889, 7.349, 16.897], [-0.182, 2.099, 16.896], [5.386, 6.032, 16.902], [2.601, 4.067, 16.9], [-2.033, 4.721, 16.897], [3.519, 8.662, 16.902], [0.741, 6.698, 16.896], [-4.358, 5.053, 18.705], [1.208, 8.991, 18.705], [-1.574, 7.02, 18.704], [2.137, 1.772, 18.705], [7.702, 5.708, 18.705], [4.922, 3.739, 18.706], [0.282, 4.395, 18.706], [-2.502, 2.427, 18.707], [3.064, 6.365, 18.707], [-6.678, 5.38, 19.416], [-1.11, 9.316, 19.416], [-3.893, 7.349, 19.415], [-0.183, 2.1, 19.417], [5.384, 6.036, 19.418], [2.601, 4.068, 19.416], [-2.039, 4.723, 19.416], [3.528, 8.661, 19.418], [0.745, 6.693, 19.416], [-5.75, 4.069, 20.466], [-0.183, 8.005, 20.465], [-2.966, 6.036, 20.462], [0.744, 0.788, 20.465], [6.312, 4.724, 20.465], [3.528, 2.756, 20.466], [-1.111, 3.412, 20.467], [4.456, 7.348, 20.467], [1.673, 5.38, 20.462], [0.279, 10.301, 21.174], [-2.501, 8.333, 21.172], [-5.285, 6.366, 21.171], [-1.574, 1.116, 21.174], [3.993, 5.054, 21.171], [1.21, 3.084, 21.17], [-3.429, 3.74, 21.172], [2.138, 7.678, 21.172], [-0.647, 5.707, 21.168]]}, "structure_relaxed_in_r2scan": {"lattice_angstrom": [[8.349, 5.904, 0.0], [-8.349, 5.904, 0.0], [-5.417, 1.765, 39.389]], "species": ["Ta", "Ta", "Ta", "Ta", "Ta", "Ta", "Ta", "Ta", "Ta", "B", "B", "B", "B", "B", "B", "B", "B", "B", "B", "B", "B", "B", "B", "B", "B", "B", "B", "Ta", "Ta", "Ta", "Ta", "Ta", "Ta", "Ta", "Ta", "Ta", "P", "P", "P", "P", "In", "In", "In", "In", "In", "In", "In", "P", "P", "P", "In", "In", "In", "P", "P", "In", "In", "P", "P", "In", "In", "P", "In", "In", "In", "In", "P", "P", "P", "P", "In", "In", "In", "In", "P", "P", "P", "P", "In", "In", "In", "In", "P", "P", "P", "P", "In", "In", "In", "In", "P", "P", "P", "P", "In", "In", "In", "In", "P", "P", "P", "P", "In", "In", "In", "In", "P", "P", "P", "P", "P", "In", "P", "P", "In", "In", "In", "P", "In", "P", "In", "P", "P", "In", "In", "In", "In", "In", "P", "P", "P", "P", "P", "P", "Ta", "Ta", "Ta", "Ta", "Ta", "Ta", "Ta", "Ta", "Ta", "Ta", "Ta", "Ta", "Ta", "Ta", "Ta", "Ta", "Ta", "Ta", "B", "B", "B", "B", "B", "B", "B", "B", "B", "B", "B", "B", "B", "B", "B", "B", "B", "B", "Ta", "Ta", "Ta", "Ta", "Ta", "Ta", "Ta", "Ta", "Ta", "Ta", "Ta", "Ta", "Ta", "Ta", "Ta", "Ta", "Ta", "Ta", "B", "B", "B", "B", "B", "B", "B", "B", "B", "B", "B", "B", "B", "B", "B", "B", "B", "B", "Ta", "Ta", "Ta", "Ta", "Ta", "Ta", "Ta", "Ta", "Ta"], "cartesian_positions_angstrom": [[-1.249, 9.524, -16.416], [2.462, 4.284, -16.41], [-0.323, 2.316, -16.42], [3.386, 8.88, -16.409], [-2.177, 4.951, -16.404], [0.61, 6.91, -16.369], [-6.812, 5.588, -16.391], [5.241, 6.245, -16.39], [-4.032, 7.563, -16.392], [0.132, 4.616, -15.703], [-2.62, 2.64, -15.699], [4.769, 3.97, -15.684], [-1.714, 7.221, -15.668], [7.561, 5.933, -15.681], [1.078, 9.183, -15.67], [2.926, 6.578, -15.641], [1.997, 1.976, -15.68], [-4.496, 5.281, -15.668], [0.126, 10.49, -14.759], [1.069, 3.3, -14.775], [-3.561, 3.946, -14.766], [-2.634, 8.567, -14.756], [-0.797, 5.896, -14.664], [3.829, 5.246, -14.697], [-1.695, 1.362, -14.683], [2.03, 7.914, -14.665], [-5.424, 6.58, -14.634], [4.35, 7.586, -13.942], [1.508, 5.557, -13.918], [-1.236, 3.627, -13.938], [3.387, 2.976, -13.928], [6.192, 4.927, -13.919], [-0.357, 8.199, -13.883], [-5.89, 4.287, -13.894], [0.587, 1.001, -13.875], [-3.083, 6.259, -13.836], [0.157, 10.464, -12.745], [-3.539, 3.892, -12.751], [1.093, 3.308, -12.73], [-2.715, 8.598, -12.678], [1.91, 7.685, -11.882], [3.944, 5.476, -11.865], [-1.738, 1.284, -11.764], [-0.95, 6.448, -11.268], [-4.167, 6.076, -11.077], [-7.132, 6.522, -10.924], [-1.998, 8.808, -9.676], [-0.071, 4.6, -9.503], [4.17, 4.396, -9.545], [0.037, 10.513, -9.473], [-1.994, 2.898, -9.389], [1.993, 3.032, -9.428], [2.047, 8.927, -9.358], [-4.108, 4.335, -9.22], [-2.086, 7.494, -7.368], [4.16, 5.879, -7.369], [-0.057, 5.928, -7.309], [6.264, 7.35, -7.292], [2.07, 7.369, -7.323], [0.014, 11.807, -7.283], [-4.134, 5.972, -7.252], [-6.264, 7.424, -7.314], [-2.087, 8.855, -5.218], [2.087, 2.952, -5.218], [2.087, 8.855, -5.218], [-2.087, 2.952, -5.218], [-4.174, 4.428, -5.218], [0.0, 10.331, -5.218], [0.0, 4.428, -5.218], [4.174, 4.428, -5.218], [0.0, 0.0, -3.131], [4.174, 5.904, -3.131], [-4.174, 5.904, -3.131], [0.0, 5.904, -3.131], [-2.087, 7.38, -3.131], [-6.262, 7.38, -3.131], [2.087, 7.38, -3.131], [6.262, 7.38, -3.131], [2.087, 2.952, -1.044], [-2.087, 2.952, -1.044], [-2.087, 8.855, -1.044], [2.087, 8.855, -1.044], [0.0, 10.331, -1.044], [4.174, 4.428, -1.044], [-4.174, 4.428, -1.044], [0.0, 4.428, -1.044], [4.174, 5.904, 1.044], [0.0, 5.904, 1.044], [-8.349, 5.904, 1.044], [-4.174, 5.904, 1.044], [-6.262, 7.38, 1.044], [6.262, 7.38, 1.044], [-2.087, 7.38, 1.044], [2.087, 7.38, 1.044], [-2.087, 2.952, 3.131], [2.087, 8.855, 3.131], [2.087, 2.952, 3.131], [-2.087, 8.855, 3.131], [4.174, 4.428, 3.131], [0.0, 4.428, 3.131], [0.0, 10.331, 3.131], [-4.174, 4.428, 3.131], [0.0, 5.904, 5.218], [-4.174, 5.904, 5.218], [4.174, 5.904, 5.218], [0.0, 0.0, 5.218], [6.262, 7.38, 5.218], [2.087, 7.38, 5.218], [-6.262, 7.38, 5.218], [-2.087, 7.38, 5.218], [-0.039, 4.335, 7.194], [-2.114, 8.915, 7.245], [0.03, 10.277, 7.25], [4.139, 4.454, 7.29], [2.104, 2.903, 7.358], [-2.109, 2.853, 7.37], [2.089, 8.759, 7.392], [-4.186, 4.414, 7.396], [-0.319, 5.735, 9.27], [-2.222, 7.599, 9.414], [-4.4, 6.062, 9.39], [6.384, 7.212, 9.483], [1.901, 7.245, 9.497], [4.112, 5.617, 9.588], [-0.048, 11.328, 9.578], [1.627, 1.817, 9.979], [-0.095, 8.414, 10.704], [-0.975, 3.37, 10.88], [3.558, 2.776, 11.719], [-5.791, 4.139, 11.778], [6.344, 4.725, 11.804], [-2.913, 5.963, 11.867], [1.647, 5.394, 11.858], [4.498, 7.393, 11.842], [2.188, 7.697, 12.555], [-2.508, 8.311, 12.559], [4.016, 5.066, 12.535], [-5.241, 6.398, 12.569], [-1.575, 1.116, 12.622], [0.292, 10.412, 12.633], [-0.637, 5.7, 12.66], [1.302, 3.09, 12.666], [-3.498, 3.734, 12.697], [0.744, 0.81, 14.386], [-0.17, 8.028, 14.364], [-1.086, 3.424, 14.377], [3.543, 2.758, 14.413], [-5.743, 4.092, 14.433], [6.329, 4.744, 14.43], [-2.938, 6.053, 14.458], [1.689, 5.399, 14.454], [4.466, 7.366, 14.457], [2.144, 7.697, 15.106], [-2.483, 8.348, 15.101], [4.004, 5.064, 15.106], [-1.56, 1.135, 15.117], [-5.275, 6.376, 15.102], [0.286, 10.322, 15.114], [-0.625, 5.728, 15.114], [-3.417, 3.755, 15.13], [1.222, 3.098, 15.129], [-4.348, 5.064, 16.199], [1.215, 9.002, 16.173], [-1.552, 7.042, 16.177], [2.154, 1.785, 16.182], [7.712, 5.727, 16.186], [4.93, 3.757, 16.182], [0.291, 4.409, 16.187], [-2.482, 2.441, 16.194], [3.074, 6.378, 16.198], [-6.669, 5.4, 16.902], [-1.095, 9.328, 16.894], [-3.882, 7.363, 16.902], [-0.172, 2.113, 16.902], [5.392, 6.043, 16.906], [2.62, 4.084, 16.904], [-2.018, 4.738, 16.902], [3.532, 8.674, 16.906], [0.755, 6.714, 16.901], [-4.344, 5.068, 18.694], [1.217, 9.003, 18.697], [-1.564, 7.032, 18.695], [2.15, 1.788, 18.698], [7.71, 5.72, 18.694], [4.931, 3.751, 18.698], [0.297, 4.411, 18.694], [-2.493, 2.436, 18.698], [3.073, 6.376, 18.7], [-6.665, 5.391, 19.413], [-1.1, 9.327, 19.413], [-3.881, 7.362, 19.417], [-0.171, 2.113, 19.412], [5.394, 6.05, 19.418], [2.613, 4.079, 19.418], [-2.029, 4.738, 19.413], [3.538, 8.67, 19.415], [0.754, 6.705, 19.415], [-5.737, 4.082, 20.466], [-0.174, 8.018, 20.467], [-2.957, 6.049, 20.465], [0.753, 0.799, 20.472], [6.323, 4.736, 20.468], [3.54, 2.768, 20.472], [-1.098, 3.426, 20.47], [4.466, 7.356, 20.473], [1.683, 5.394, 20.469], [0.29, 10.31, 21.183], [-2.489, 8.344, 21.188], [-5.277, 6.377, 21.18], [-1.566, 1.128, 21.189], [4.005, 5.064, 21.188], [1.219, 3.096, 21.185], [-3.415, 3.752, 21.183], [2.147, 7.689, 21.188], [-0.639, 5.717, 21.179]]}}, {"contact_face": "(001)", "contact_strains_percent": [2.9, -3.9], "area_angstrom2": 98.6, "formula": "B55In48P54Ta56", "electron_barrier_eV": 0.16, "hole_barrier_eV": 1.17, "interface_energy_J_per_m2": 2.02, "rough_electron_barriers_at_the_semiconductors_upper_and_lower_faces_from_the_field_in_its_middle_eV": [0.41, -0.09], "k_mesh": [4, 2, 1], "largest_force_eV_per_angstrom": 0.109, "relaxation_settled": true, "thickest_mixed_layer_angstrom": 0.0, "contact_atoms": 111, "contact_atoms_over_3.6_angstrom_from_the_semiconductors": 64, "structure_from_the_learned_potential": {"lattice_angstrom": [[-8.349, 0.0, 0.0], [-4.174, -11.807, 0.0], [4.123, 3.027, 38.861]], "species": ["Ta", "Ta", "Ta", "Ta", "Ta", "Ta", "B", "Ta", "B", "B", "B", "B", "B", "B", "Ta", "Ta", "Ta", "B", "Ta", "B", "B", "B", "B", "B", "Ta", "Ta", "B", "Ta", "B", "B", "B", "B", "B", "B", "Ta", "Ta", "Ta", "Ta", "Ta", "Ta", "Ta", "P", "P", "P", "P", "P", "P", "In", "P", "In", "P", "In", "In", "P", "In", "In", "P", "In", "In", "P", "P", "In", "In", "In", "In", "P", "P", "P", "P", "In", "In", "In", "In", "P", "P", "P", "P", "In", "In", "In", "In", "P", "P", "P", "P", "In", "In", "In", "In", "P", "P", "P", "P", "In", "In", "In", "In", "P", "P", "P", "P", "In", "In", "In", "In", "P", "P", "P", "P", "P", "In", "In", "In", "P", "P", "In", "P", "In", "P", "In", "P", "In", "P", "In", "P", "In", "P", "P", "In", "In", "P", "In", "P", "In", "P", "In", "P", "In", "In", "P", "P", "P", "P", "Ta", "Ta", "Ta", "Ta", "Ta", "Ta", "Ta", "B", "B", "B", "B", "B", "B", "B", "B", "Ta", "Ta", "B", "B", "Ta", "Ta", "B", "Ta", "B", "B", "B", "Ta", "Ta", "B", "B", "B", "B", "B", "Ta", "B", "Ta", "Ta", "B", "Ta", "Ta", "Ta", "Ta", "Ta", "Ta", "Ta", "Ta", "Ta", "Ta", "Ta", "B", "B", "B", "B", "B", "B", "B", "Ta", "Ta", "Ta", "Ta", "Ta", "Ta", "Ta", "B", "B", "B", "B", "B", "B", "B"], "cartesian_positions_angstrom": [[-8.465, -4.308, -15.135], [-8.476, -0.928, -15.139], [-4.285, -6.007, -15.123], [-4.284, -9.359, -15.133], [-4.304, -2.615, -15.129], [-8.463, -11.053, -15.128], [-1.846, -2.615, -15.161], [-8.459, -7.685, -15.105], [-6.024, -0.931, -15.162], [-10.185, -6.006, -15.139], [-6.025, -11.047, -15.148], [-10.182, -9.358, -15.137], [-6.022, -4.312, -15.132], [-6.007, -7.681, -15.114], [-2.561, -4.309, -13.617], [-10.898, -11.034, -13.608], [-6.703, -9.355, -13.569], [-4.973, -11.037, -13.578], [-6.694, -6.003, -13.55], [-9.148, -2.631, -13.573], [-9.141, -5.97, -13.56], [-4.982, -0.925, -13.564], [-4.973, -4.306, -13.554], [-4.936, -7.683, -13.543], [-6.727, -2.612, -13.524], [-2.545, -0.947, -13.522], [-9.129, -9.395, -13.524], [-10.88, -7.689, -13.479], [-6.065, -0.917, -12.16], [-1.842, -2.66, -12.134], [-5.974, -11.106, -12.096], [-10.163, -5.979, -12.087], [-10.166, -9.403, -12.045], [-6.004, -4.24, -12.038], [-8.455, -4.307, -11.996], [-8.488, -0.925, -11.933], [-4.287, -9.401, -11.936], [-4.314, -2.585, -11.911], [-4.312, -5.958, -11.902], [-8.505, -7.648, -11.868], [-8.472, -11.175, -11.875], [-6.727, -9.636, -11.05], [-2.462, -4.37, -11.012], [-10.854, -11.128, -10.997], [-6.708, -5.769, -10.965], [-4.117, -1.081, -9.706], [-4.126, -7.346, -9.683], [-6.128, -2.994, -9.564], [-8.29, -1.581, -9.459], [-10.426, -8.812, -9.364], [-8.373, -7.398, -9.269], [-2.165, -2.598, -9.013], [-6.178, -8.6, -8.816], [-6.22, -4.393, -7.38], [-4.203, -5.956, -7.366], [-8.26, -0.092, -7.356], [-10.458, -10.331, -7.318], [-4.219, 0.007, -7.317], [-8.368, -5.803, -7.288], [-2.168, -4.433, -7.262], [-6.202, -10.476, -7.179], [-6.262, -2.952, -5.218], [-2.087, -2.952, -5.218], [-6.262, -8.855, -5.218], [-10.436, -8.855, -5.218], [-8.349, -7.38, -5.218], [-4.174, -7.38, -5.218], [-4.174, -1.476, -5.218], [-8.349, -1.476, -5.218], [-4.174, 0.0, -3.131], [0.0, 0.0, -3.131], [-4.174, -5.904, -3.131], [-8.349, -5.904, -3.131], [-6.262, -4.428, -3.131], [-2.087, -4.428, -3.131], [-6.262, -10.331, -3.131], [-10.436, -10.331, -3.131], [-6.262, -8.855, -1.044], [-10.436, -8.855, -1.044], [-2.087, -2.952, -1.044], [-6.262, -2.952, -1.044], [-4.174, -1.476, -1.044], [-8.349, -1.476, -1.044], [-4.174, -7.38, -1.044], [-8.349, -7.38, -1.044], [-4.174, -5.904, 1.044], [-8.349, -5.904, 1.044], [0.0, 0.0, 1.044], [-4.174, 0.0, 1.044], [-6.262, -10.331, 1.044], [-10.436, -10.331, 1.044], [-2.087, -4.428, 1.044], [-6.262, -4.428, 1.044], [-2.087, -2.952, 3.131], [-6.262, -2.952, 3.131], [-10.436, -8.855, 3.131], [-6.262, -8.855, 3.131], [-4.174, -7.38, 3.131], [-8.349, -7.38, 3.131], [-8.349, -1.476, 3.131], [-4.174, -1.476, 3.131], [0.0, 0.0, 5.218], [-4.174, 0.0, 5.218], [-8.349, -5.904, 5.218], [-4.174, -5.904, 5.218], [-2.087, -4.428, 5.218], [-6.262, -4.428, 5.218], [-10.436, -10.331, 5.218], [-6.262, -10.331, 5.218], [-4.17, -1.526, 7.246], [-6.264, -2.961, 7.29], [-6.259, -8.831, 7.287], [-10.466, -8.854, 7.313], [-8.349, -1.499, 7.316], [-8.365, -7.368, 7.316], [-2.083, -2.981, 7.33], [-4.181, -7.345, 7.334], [-4.216, -0.062, 9.296], [-6.279, -10.451, 9.284], [-8.32, -5.787, 9.327], [-10.462, -10.395, 9.369], [-4.182, -5.872, 9.442], [-6.235, -4.335, 9.44], [-8.367, -0.108, 9.463], [-2.102, -4.377, 9.505], [-6.245, -8.974, 11.307], [-4.084, -7.632, 11.336], [-8.194, -7.309, 11.339], [-10.189, -8.912, 11.463], [-6.253, -2.787, 11.518], [-4.226, -1.231, 11.522], [-2.3, -2.94, 11.67], [-8.474, -1.458, 11.67], [-8.717, -10.893, 13.201], [-5.533, -4.344, 13.424], [-4.738, -6.832, 13.643], [-3.29, -4.31, 13.735], [-12.407, -11.573, 13.75], [-8.08, -6.407, 13.776], [-6.125, -9.835, 13.969], [-10.278, -8.03, 14.161], [-8.576, -2.955, 14.823], [-4.438, -1.39, 14.879], [-2.573, -6.196, 15.699], [-6.711, -4.586, 15.728], [-10.892, -9.799, 15.774], [-6.685, -8.055, 15.777], [-6.778, -11.468, 15.782], [-2.611, -2.963, 15.787], [-6.766, -1.313, 15.857], [-9.201, -8.041, 15.868], [-0.881, -1.311, 15.906], [-5.007, -9.736, 15.908], [-9.181, -4.6, 15.932], [-9.211, -11.462, 15.934], [-5.016, -6.336, 15.962], [-5.056, -2.933, 16.032], [-10.27, -8.019, 17.352], [-8.52, -6.331, 17.335], [-8.513, -9.74, 17.349], [-6.104, -6.332, 17.37], [-6.093, -9.737, 17.37], [-4.351, -11.424, 17.37], [-4.325, -8.04, 17.365], [-1.905, -4.613, 17.406], [-4.344, -4.641, 17.392], [-10.264, -11.439, 17.427], [-1.905, -1.307, 17.438], [-6.089, -2.952, 17.462], [-8.51, -2.962, 17.466], [-4.329, -1.28, 17.497], [-9.205, -8.028, 18.943], [-5.034, -9.717, 18.962], [-5.03, -6.348, 18.977], [-9.205, -4.662, 18.99], [-0.866, -1.277, 19.012], [-6.754, -8.029, 18.947], [-9.213, -11.394, 19.007], [-2.574, -6.338, 18.95], [-10.932, -9.717, 18.959], [-5.043, -2.973, 19.032], [-6.757, -4.664, 18.979], [-6.755, -11.399, 18.98], [-2.587, -2.973, 19.002], [-6.767, -1.278, 19.01], [-4.346, -11.392, 20.564], [-8.518, -9.706, 20.548], [-4.34, -8.028, 20.547], [-8.518, -2.975, 20.582], [-4.343, -1.279, 20.589], [-8.515, -6.346, 20.548], [-4.34, -4.666, 20.569], [-10.247, -11.393, 20.572], [-6.074, -9.71, 20.553], [-10.246, -8.026, 20.545], [-6.069, -2.976, 20.586], [-1.896, -1.281, 20.583], [-6.069, -6.346, 20.558], [-1.895, -4.661, 20.569], [-6.763, -11.396, 22.147], [-10.938, -9.706, 22.14], [-6.759, -8.023, 22.128], [-2.582, -2.979, 22.16], [-6.763, -1.281, 22.143], [-2.581, -6.338, 22.141], [-6.755, -4.662, 22.154], [-9.211, -11.394, 22.14], [-5.033, -9.708, 22.134], [-9.208, -8.022, 22.128], [-5.031, -2.977, 22.155], [-0.862, -1.28, 22.151], [-5.026, -6.343, 22.146], [-9.2, -4.661, 22.145]]}, "structure_relaxed_in_r2scan": {"lattice_angstrom": [[-8.349, 0.0, 0.0], [-4.174, -11.807, 0.0], [4.107, 3.026, 38.876]], "species": ["Ta", "Ta", "Ta", "Ta", "Ta", "Ta", "B", "Ta", "B", "B", "B", "B", "B", "B", "Ta", "Ta", "Ta", "B", "Ta", "B", "B", "B", "B", "B", "Ta", "Ta", "B", "Ta", "B", "B", "B", "B", "B", "B", "Ta", "Ta", "Ta", "Ta", "Ta", "Ta", "Ta", "P", "P", "P", "P", "P", "P", "In", "P", "In", "P", "In", "In", "P", "In", "In", "P", "In", "In", "P", "P", "In", "In", "In", "In", "P", "P", "P", "P", "In", "In", "In", "In", "P", "P", "P", "P", "In", "In", "In", "In", "P", "P", "P", "P", "In", "In", "In", "In", "P", "P", "P", "P", "In", "In", "In", "In", "P", "P", "P", "P", "In", "In", "In", "In", "P", "P", "P", "P", "P", "In", "In", "In", "P", "P", "In", "P", "In", "P", "In", "P", "In", "P", "In", "P", "In", "P", "P", "In", "In", "P", "In", "P", "In", "P", "In", "P", "In", "In", "P", "P", "P", "P", "Ta", "Ta", "Ta", "Ta", "Ta", "Ta", "Ta", "B", "B", "B", "B", "B", "B", "B", "B", "Ta", "Ta", "B", "B", "Ta", "Ta", "B", "Ta", "B", "B", "B", "Ta", "Ta", "B", "B", "B", "B", "B", "Ta", "B", "Ta", "Ta", "B", "Ta", "Ta", "Ta", "Ta", "Ta", "Ta", "Ta", "Ta", "Ta", "Ta", "Ta", "B", "B", "B", "B", "B", "B", "B", "Ta", "Ta", "Ta", "Ta", "Ta", "Ta", "Ta", "B", "B", "B", "B", "B", "B", "B"], "cartesian_positions_angstrom": [[-8.446, -4.298, -15.141], [-8.464, -0.922, -15.14], [-4.273, -6.0, -15.135], [-4.271, -9.344, -15.148], [-4.295, -2.6, -15.125], [-8.446, -11.05, -15.133], [-1.832, -2.606, -15.173], [-8.443, -7.676, -15.12], [-6.013, -0.913, -15.174], [-10.173, -5.991, -15.156], [-6.012, -11.032, -15.168], [-10.17, -9.348, -15.159], [-6.009, -4.304, -15.152], [-5.995, -7.67, -15.128], [-2.551, -4.298, -13.606], [-10.892, -11.016, -13.595], [-6.692, -9.35, -13.585], [-4.959, -11.035, -13.584], [-6.691, -5.992, -13.57], [-9.13, -2.619, -13.58], [-9.135, -5.982, -13.572], [-4.962, -0.92, -13.562], [-4.963, -4.292, -13.548], [-4.906, -7.677, -13.52], [-6.721, -2.604, -13.536], [-2.538, -0.931, -13.529], [-9.116, -9.373, -13.545], [-10.867, -7.669, -13.5], [-6.053, -0.922, -12.13], [-1.812, -2.635, -12.11], [-5.958, -11.103, -12.101], [-10.146, -6.006, -12.077], [-10.132, -9.36, -12.045], [-5.994, -4.241, -12.056], [-8.465, -4.324, -12.028], [-8.479, -0.93, -11.922], [-4.263, -9.4, -11.96], [-4.303, -2.59, -11.897], [-4.29, -5.97, -11.916], [-8.475, -7.642, -11.904], [-8.463, -11.13, -11.921], [-6.702, -9.591, -11.092], [-2.453, -4.384, -11.024], [-10.833, -11.116, -11.005], [-6.702, -5.815, -11.002], [-4.127, -1.07, -9.716], [-4.152, -7.298, -9.657], [-6.166, -2.991, -9.594], [-8.326, -1.555, -9.442], [-10.492, -8.824, -9.306], [-8.428, -7.445, -9.251], [-2.196, -2.6, -9.045], [-6.21, -8.597, -8.826], [-6.231, -4.397, -7.393], [-4.19, -5.939, -7.357], [-8.283, -0.091, -7.35], [-10.475, -10.357, -7.277], [-4.234, -0.012, -7.333], [-8.38, -5.813, -7.316], [-2.165, -4.409, -7.268], [-6.223, -10.469, -7.185], [-6.262, -2.952, -5.218], [-2.087, -2.952, -5.218], [-6.262, -8.855, -5.218], [-10.436, -8.855, -5.218], [-8.349, -7.38, -5.218], [-4.174, -7.38, -5.218], [-4.174, -1.476, -5.218], [-8.349, -1.476, -5.218], [-4.174, 0.0, -3.131], [0.0, 0.0, -3.131], [-4.174, -5.904, -3.131], [-8.349, -5.904, -3.131], [-6.262, -4.428, -3.131], [-2.087, -4.428, -3.131], [-6.262, -10.331, -3.131], [-10.436, -10.331, -3.131], [-6.262, -8.855, -1.044], [-10.436, -8.855, -1.044], [-2.087, -2.952, -1.044], [-6.262, -2.952, -1.044], [-4.174, -1.476, -1.044], [-8.349, -1.476, -1.044], [-4.174, -7.38, -1.044], [-8.349, -7.38, -1.044], [-4.174, -5.904, 1.044], [-8.349, -5.904, 1.044], [0.0, 0.0, 1.044], [-4.174, 0.0, 1.044], [-6.262, -10.331, 1.044], [-10.436, -10.331, 1.044], [-2.087, -4.428, 1.044], [-6.262, -4.428, 1.044], [-2.087, -2.952, 3.131], [-6.262, -2.952, 3.131], [-10.436, -8.855, 3.131], [-6.262, -8.855, 3.131], [-4.174, -7.38, 3.131], [-8.349, -7.38, 3.131], [-8.349, -1.476, 3.131], [-4.174, -1.476, 3.131], [0.0, 0.0, 5.218], [-4.174, 0.0, 5.218], [-8.349, -5.904, 5.218], [-4.174, -5.904, 5.218], [-2.087, -4.428, 5.218], [-6.262, -4.428, 5.218], [-10.436, -10.331, 5.218], [-6.262, -10.331, 5.218], [-4.16, -1.539, 7.226], [-6.254, -2.968, 7.304], [-6.255, -8.836, 7.299], [-10.463, -8.856, 7.322], [-8.343, -1.506, 7.31], [-8.361, -7.373, 7.303], [-2.076, -2.99, 7.344], [-4.18, -7.346, 7.331], [-4.199, -0.09, 9.29], [-6.272, -10.467, 9.267], [-8.31, -5.798, 9.33], [-10.446, -10.428, 9.338], [-4.174, -5.903, 9.477], [-6.224, -4.346, 9.44], [-8.358, -0.121, 9.472], [-2.097, -4.4, 9.494], [-6.236, -9.008, 11.308], [-4.051, -7.704, 11.343], [-8.168, -7.325, 11.334], [-10.137, -8.945, 11.429], [-6.23, -2.8, 11.532], [-4.19, -1.278, 11.507], [-2.263, -2.958, 11.664], [-8.457, -1.463, 11.687], [-8.756, -10.944, 13.132], [-5.506, -4.424, 13.387], [-4.679, -6.823, 13.62], [-3.254, -4.314, 13.748], [-12.449, -11.593, 13.81], [-8.006, -6.397, 13.742], [-6.132, -9.794, 13.95], [-10.258, -7.987, 14.18], [-8.593, -2.961, 14.817], [-4.447, -1.376, 14.881], [-2.6, -6.215, 15.732], [-6.726, -4.589, 15.736], [-10.903, -9.76, 15.799], [-6.684, -8.034, 15.784], [-6.784, -11.434, 15.806], [-2.621, -2.93, 15.787], [-6.765, -1.29, 15.852], [-9.196, -8.003, 15.896], [-0.909, -1.265, 15.902], [-5.002, -9.73, 15.931], [-9.203, -4.61, 15.925], [-9.227, -11.418, 15.924], [-5.02, -6.323, 15.955], [-5.072, -2.949, 16.014], [-10.272, -8.0, 17.375], [-8.514, -6.296, 17.367], [-8.509, -9.723, 17.368], [-6.112, -6.313, 17.364], [-6.096, -9.718, 17.382], [-4.348, -11.407, 17.396], [-4.321, -8.021, 17.384], [-1.924, -4.604, 17.396], [-4.352, -4.624, 17.406], [-10.275, -11.414, 17.427], [-1.913, -1.277, 17.442], [-6.1, -2.947, 17.457], [-8.517, -2.941, 17.451], [-4.346, -1.264, 17.493], [-9.212, -8.013, 18.963], [-5.04, -9.706, 18.987], [-5.035, -6.329, 18.994], [-9.209, -4.641, 19.007], [-0.87, -1.263, 19.027], [-6.76, -8.012, 18.951], [-9.217, -11.386, 19.02], [-2.585, -6.319, 18.962], [-10.936, -9.702, 18.97], [-5.048, -2.954, 19.048], [-6.761, -4.644, 18.983], [-6.764, -11.386, 18.988], [-2.595, -2.955, 19.006], [-6.776, -1.268, 19.012], [-4.343, -11.381, 20.578], [-8.515, -9.7, 20.562], [-4.338, -8.02, 20.561], [-8.515, -2.963, 20.583], [-4.341, -1.266, 20.594], [-8.514, -6.332, 20.558], [-4.336, -4.649, 20.575], [-10.248, -11.384, 20.581], [-6.075, -9.695, 20.564], [-10.246, -8.012, 20.553], [-6.07, -2.96, 20.593], [-1.899, -1.269, 20.588], [-6.069, -6.333, 20.565], [-1.894, -4.647, 20.569], [-6.775, -11.387, 22.153], [-10.952, -9.695, 22.145], [-6.774, -8.009, 22.138], [-2.59, -2.964, 22.156], [-6.774, -1.271, 22.152], [-2.591, -6.321, 22.141], [-6.769, -4.642, 22.159], [-9.216, -11.386, 22.145], [-5.044, -9.695, 22.143], [-9.215, -8.012, 22.135], [-5.036, -2.964, 22.159], [-0.865, -1.266, 22.16], [-5.034, -6.334, 22.152], [-9.205, -4.649, 22.15]]}}], "notes_on_the_results": {"notes": ["in cell 2 the two interfaces together are rich in the semiconductor's anions, as the search could choose among a face's endings and add atoms; a real contact with fewer to draw on could have another barrier", "at electron barriers under 0.09 eV the Fermi level is inside r²SCAN's own conduction band, whose electrons may hold the barrier up", "the search could add or remove atoms at the chemical potentials given, as if from a reservoir, and the interface energy includes what that gained; had the two crystals been their only source, with pure elements left over, the same cells would give 2.34 J/m², or less if those elements reacted in turn"]}, "run_times": ["structure search with the learned potential PET-MAD, 6 runs (177 to 233 atoms): 923 to 1,599 s each on 16 vCPUs (AMD EPYC, Intel Xeon).", "r²SCAN relaxation in our DFT code, 2 runs (213 to 215 atoms): 211 to 521 s each on 16 vCPUs (AMD EPYC, Intel Xeon).", "r²SCAN single point in our DFT code (215 atoms): 465 s on 60 vCPUs (AMD EPYC).", "r²SCAN single point in our DFT code (213 atoms): 126 s on 60 vCPUs (AMD EPYC)."]}